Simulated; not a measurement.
{"material": "amorphous Ni₅₀Al₂₉B₁₂Si₉", "nominal_atomic_percent": {"Al": 29.0, "B": 12.0, "Ni": 50.0, "Si": 9.0}, "how_its_cells_were_made": "The learned potential PET-MAD-S 1.6 cooled 6 melts of about 100 atoms (starting temperature 2300 to 2900 K) at 64 to 80 K/ps, with its pressure corrected to DFT's, to 45% of their starting temperature, and then to 300 K in a few ps. VASP, in r²SCAN at one k-point, without spin, then relaxed each glass's atoms and volume at 0 K. So fast a quench leaves more disorder than a real glass has, and the composition may really crystallise or unmix.", "cell": "Number 3 of 6. One cell's values scatter about the glass's.", "atoms_in_the_cell": {"Al": 28, "B": 12, "Ni": 49, "Si": 9}, "structure": {"method": "A learned potential's quench, relaxed in r²SCAN by VASP.", "cubic_cell_side_angstrom": 10.337, "positions_angstrom": {"Al": [[8.97, 3.18, 0.88], [2.17, 9.31, 9.69], [1.31, 9.75, 6.8], [5.04, 4.63, 1.43], [6.47, 4.22, 5.14], [7.12, 5.14, 9.79], [2.24, 5.63, 5.9], [9.26, 1.41, 3.11], [2.93, 3.07, 10.1], [6.76, 2.87, 2.62], [0.17, 5.86, 4.04], [10.02, 1.87, 7.19], [2.34, 7.56, 1.74], [0.88, 4.99, 1.44], [4.14, 3.7, 6.15], [8.57, 8.85, 2.77], [8.53, 5.64, 1.8], [2.01, 2.85, 4.69], [3.15, 5.3, 3.16], [8.36, 1.19, 9.38], [8.01, 0.93, 5.41], [0.69, 8.96, 3.99], [2.1, 1.27, 8.45], [3.21, 8.18, 5.75], [10.21, 7.82, 8.27], [3.38, 5.35, 8.37], [8.66, 5.55, 7.52], [6.31, 9.31, 7.03]], "B": [[4.1, 8.24, 8.96], [10.24, 4.02, 8.0], [5.41, 7.89, 5.48], [4.95, 0.9, 6.86], [1.28, 4.59, 9.38], [7.82, 1.25, 1.32], [9.67, 2.72, 4.87], [6.22, 2.98, 8.57], [3.05, 7.22, 9.94], [6.13, 7.15, 3.98], [8.58, 5.32, 5.29], [2.26, 0.26, 4.61]], "Ni": [[6.36, 2.33, 6.68], [4.9, 7.18, 7.33], [0.85, 5.74, 7.83], [7.12, 8.88, 4.78], [3.92, 0.68, 9.91], [2.98, 5.38, 0.49], [6.41, 5.35, 3.14], [2.67, 3.27, 2.22], [4.59, 6.01, 5.01], [4.66, 2.21, 1.42], [0.36, 3.36, 3.16], [5.87, 9.0, 9.45], [1.94, 3.5, 7.48], [9.16, 9.65, 6.75], [8.29, 3.33, 8.56], [4.99, 6.6, 9.87], [8.54, 4.1, 3.73], [0.17, 4.3, 5.83], [8.21, 6.73, 3.83], [3.8, 9.77, 7.71], [6.96, 6.53, 5.89], [0.31, 0.9, 5.1], [9.8, 0.7, 0.92], [2.99, 1.26, 6.17], [8.68, 7.27, 0.02], [7.1, 7.11, 8.38], [4.66, 3.53, 3.72], [7.82, 9.58, 0.65], [6.73, 2.61, 0.17], [6.13, 4.76, 7.51], [8.36, 3.44, 6.17], [4.72, 9.91, 5.24], [2.42, 7.64, 7.96], [0.74, 7.54, 6.04], [3.12, 9.3, 3.31], [4.98, 4.1, 9.58], [10.33, 10.27, 8.89], [4.86, 7.06, 2.36], [6.04, 0.92, 8.67], [4.22, 2.41, 8.04], [10.28, 7.31, 2.15], [0.33, 2.66, 9.45], [1.06, 6.86, 10.14], [4.14, 8.84, 0.83], [3.65, 1.34, 3.64], [2.15, 7.12, 4.0], [1.3, 0.79, 2.9], [9.65, 5.04, 9.85], [7.03, 0.4, 3.01]], "Si": [[1.02, 2.21, 1.23], [8.12, 9.09, 8.76], [3.08, 0.52, 1.59], [6.54, 7.56, 0.81], [5.85, 0.37, 0.8], [10.23, 8.86, 0.51], [5.38, 9.15, 3.13], [5.62, 1.62, 4.66], [8.9, 7.69, 5.72]]}}, "density": {"method": "The volume that VASP's r²SCAN gave after the learned potential's quench.", "known_error": "Against 31 measured amorphous metals it was 3% high on average, and its root-mean-square error in a change was 9%.", "g_per_cm3": 6.03}, "resistivity": {"method": "Calculated by the Kubo–Greenwood formula, in r²SCAN without spin, by our plane-wave PAW DFT code, at 500 eV on a shifted 3×3×3 mesh. The formula's delta function is broadened to a half-width of 0.1 eV at 1/e of its height. The conductivity is averaged over the axes. The structure is VASP's relaxed one, with no thermal motion, so the temperature enters only by the Fermi function. Spin–orbit coupling, localisation beyond the cell, and a real sample's impurities, voids and surfaces are left out.", "known_error": "It narrowly missed our bar on 93 measured amorphous metals with under 40% of Mn, Fe and Co. It was about 10% low on average, and the root-mean-square error of the logarithm was 26% (32% among films), against 53% for one constant. By a split made afterwards, the 71 that are based on transition metals give 21% against 28%, with 83% of clearly different pairs in the right order, where our bar is 85%. All ten that measure over 300 µΩ cm came out at 0.4 to 0.7 of that. Only one of the 93 held nitrogen, and none was a boride or phosphide of an early transition metal.", "at_300_k_microohm_cm": 175.0, "at_other_broadenings_microohm_cm": {"0.05 eV": 204.0, "0.2 eV": 169.0, "0.4 eV": 168.0}, "notes_on_the_results": {"cautions": ["Among the checked alloys that were calculated at 100 to 200 µΩ cm, one constant did as well as this method (22%), so a small difference from another such alloy may not be real."]}}, "density_of_states": {"method": "Our sums over the same levels, in r²SCAN without spin, by our plane-wave PAW DFT code, each broadened by exp(−x²/s²) with s = 0.15 eV, and counting both spins.", "known_error": "It wasn't checked against measurements. A measured Sommerfeld coefficient is larger than the bare one, by the electrons' coupling to vibrations and spins.", "at_the_fermi_level_per_ev_and_atom": 0.36}, "run_times": ["r²SCAN ground state and Kubo–Greenwood sums in our DFT code (98 atoms): 116 s on 16 vCPUs (AMD EPYC)."]}